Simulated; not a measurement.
{"formula": "AcBiOS2", "space_group": "P4/nmm", "property": "spin–orbit splittings at the band edges", "method": {"name": "r²SCAN with spin–orbit coupling", "program": "dft", "known_error": "In our tests on 11 semiconductors with no atom heavier than tellurium, r²SCAN's split-off energies were typically 5% under the measured ones (in Carrier and Wei, arXiv:cond-mat/0403409), while its gaps are usually too narrow, and its spin splittings have had only one test against measurement (Sakano et al., arXiv:1205.3005)."}, "notes": ["The bands, and so the gap, were made self-consistent with spin–orbit coupling, with no atom moved.", "The crystal has an inversion, which with time reversal keeps every level twofold, so no band's spins are split.", "Coordinates of k are in the reciprocal axes of the conventional cell.", "The remaining notes are on the crystal's structure and ground state.", "The ground state's two gaps alone don't show whether spin–orbit coupling has inverted the bands.", "Without spin–orbit coupling, the gap in r²SCAN of a compound of Pb, Bi or Po can be far wider than the real one, as it is in PbTe and Bi₂Te₃.", "With spin–orbit coupling a gap in r²SCAN is usually too narrow, unless the bands are inverted, so it needn't be nearer the real one than the gap without."], "caution": "Some of these results are doubtful; see the notes after them.", "values": {"r²SCAN_gap_without_the_coupling_eV": 1.11, "r²SCAN_gap_with_the_coupling_eV": 0.58, "valence_top_at": "near k = (0.46, 0, 0)", "conduction_bottom_at": "near k = (0.47, 0, 0)", "valence_spin_splitting_meV": 0, "valence_spin_splitting_coefficient_α_eV_Å": 0, "conduction_spin_splitting_meV": 0, "conduction_spin_splitting_coefficient_α_eV_Å": 0}, "structure": {"origin_choice": 2, "cell": {"a": 4.12, "c": 14.256}, "sites": [["Bi", "2c", 0.25, 0.25, 0.3721], ["Ac", "2c", 0.25, 0.25, 0.9064], ["O", "2a", 0.75, 0.25, 0], ["S", "2c", 0.25, 0.25, 0.1978], ["S", "2c", 0.25, 0.25, 0.6097]], "relaxed_in": "r²SCAN", "starting_structure": "a calculated one from the Alexandria database"}, "ground_state": {"method": "r²SCAN", "program": "dft", "energy_above_hull_meV_per_atom": 0, "magnetic_order": "none"}, "notes_on_the_results": {"notes": ["In so narrow a gap the coupling may have inverted the bands, which this calculation doesn't check.", "Without the coupling, neither edge is a threefold level that lies clear of the other bands, so no split-off energy is given."]}, "run_times": {"this_property": ["r²SCAN+SOC single point with band energies (10 atoms, 36 k-points, with a search for the band edges over many further k-points): 2.0 min on 16 vCPUs (AMD EPYC)."]}}